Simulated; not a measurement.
{"series": "Ions by the loss of F from MHFCl, in the gas", "what_changes": "the central atom, M", "about": "These values are gathered from the members' own records, and the series may have further members that aren't given here. A pair of members is compared in the methods that have both. The methods disagree on it if two put it in opposite orders, each by more than any stated margin, and it's otherwise too close to tell if one is within that margin. Signs are counted likewise. A percentage is null where the mean size is within the margin. Agreement between methods doesn't show that they're right.", "quantities": [{"quantity": "the threshold at 0 K of dissociative attachment, with the electron on what is lost, in eV", "methods_and_checks": ["A threshold is the least energy that an electron has to bring for the parts at rest, with no barrier or resonance calculated, and a negative one means that the step gives out energy. Single points in PySCF, in a triple-zeta basis with diffuse functions (quadruple zeta for CCSD(T)), on ωB97X-D3(BJ) structures, with a shared spin–orbit shift and, unless the value is vertical, zero-point energy. A member may never have been made. Each ion has the lowest form that any start reached. Other isomers weren't searched for, and may lie lower. Thresholds of attachment aren't checked against measurements."], "members": [{"member": "e⁻ + BHFCl → BHCl + F⁻", "ωB97M-V": 3.94, "PBE0-D3(BJ)": 3.82, "r²SCAN-D4": 3.77, "B2GP-PLYP-D3(BJ)": 3.81, "CCSD(T)": 3.86}, {"member": "e⁻ + AlHFCl → AlHCl + F⁻", "ωB97M-V": 3.41, "PBE0-D3(BJ)": 3.23, "r²SCAN-D4": 3.29, "B2GP-PLYP-D3(BJ)": 3.33, "CCSD(T)": 3.44}, {"member": "e⁻ + GaHFCl → GaHCl + F⁻", "ωB97M-V": 2.08, "PBE0-D3(BJ)": 2.05, "r²SCAN-D4": 2.08, "B2GP-PLYP-D3(BJ)": 2.09, "CCSD(T)": 2.19}, {"member": "e⁻ + InHFCl → InHCl + F⁻", "ωB97M-V": 1.47, "PBE0-D3(BJ)": 1.4, "r²SCAN-D4": 1.44, "B2GP-PLYP-D3(BJ)": 1.38, "CCSD(T)": 1.5}, {"member": "e⁻ + CHFCl → CHCl + F⁻", "note": "The methods disagree on the spin of CHCl: the triplet is lower in PBE0-D3(BJ), by up to 0.04 eV. The relaxed CHCl is taken as the singlet in every method. In the reference determinant of CCSD(T), CHCl is a mixture of spins (⟨S²⟩ is 0.42, against 0.00 for a pure singlet), which makes CCSD(T) less sure.", "ωB97M-V": 1.47, "PBE0-D3(BJ)": 1.83, "r²SCAN-D4": 1.7, "B2GP-PLYP-D3(BJ)": 1.52, "CCSD(T)": 1.44}, {"member": "e⁻ + SiHFCl → SiHCl + F⁻", "ωB97M-V": 1.64, "PBE0-D3(BJ)": 1.92, "r²SCAN-D4": 2.11, "B2GP-PLYP-D3(BJ)": 1.8, "CCSD(T)": 1.76}, {"member": "e⁻ + GeHFCl → GeHCl + F⁻", "ωB97M-V": 0.42, "PBE0-D3(BJ)": 0.58, "r²SCAN-D4": 0.73, "B2GP-PLYP-D3(BJ)": 0.47, "CCSD(T)": 0.46}], "agreement": {"margin": 0.05, "all methods": {"on_each_member's_sign": {"agree": 7, "disagree": 0}, "on_each_pair's_order": {"agree": 19, "disagree": 1, "too_close_to_tell": 1}}, "PBE0-D3(BJ) against ωB97M-V": {"on_each_member's_sign": {"agree": 7, "disagree": 0}, "on_each_pair's_order": {"agree": 20, "disagree": 0, "too_close_to_tell": 1}, "mean_difference": 0.0571, "mean_absolute_difference_as_percent_of_the_mean_size": 8.3, "mean_absolute_difference_in_changes_between_members_as_percent_of_their_mean_size": 17.6}, "r²SCAN-D4 against ωB97M-V": {"on_each_member's_sign": {"agree": 7, "disagree": 0}, "on_each_pair's_order": {"agree": 19, "disagree": 0, "too_close_to_tell": 2}, "mean_difference": 0.0986, "mean_absolute_difference_as_percent_of_the_mean_size": 9.2, "mean_absolute_difference_in_changes_between_members_as_percent_of_their_mean_size": 20.2}, "B2GP-PLYP-D3(BJ) against ωB97M-V": {"on_each_member's_sign": {"agree": 7, "disagree": 0}, "on_each_pair's_order": {"agree": 20, "disagree": 0, "too_close_to_tell": 1}, "mean_difference": -0.00429, "mean_absolute_difference_as_percent_of_the_mean_size": 4.0, "mean_absolute_difference_in_changes_between_members_as_percent_of_their_mean_size": 8.5}, "CCSD(T) against ωB97M-V": {"on_each_member's_sign": {"agree": 7, "disagree": 0}, "on_each_pair's_order": {"agree": 20, "disagree": 0, "too_close_to_tell": 1}, "mean_difference": 0.0314, "mean_absolute_difference_as_percent_of_the_mean_size": 3.0, "mean_absolute_difference_in_changes_between_members_as_percent_of_their_mean_size": 5.9}}}, {"quantity": "the threshold at 0 K of dissociative ionisation, in eV", "methods_and_checks": ["A threshold is the least energy that an electron has to bring for the parts at rest, with no barrier or resonance calculated, and a negative one means that the step gives out energy. Single points in PySCF, in a triple-zeta basis with diffuse functions (quadruple zeta for CCSD(T)), on ωB97X-D3(BJ) structures, with a shared spin–orbit shift and, unless the value is vertical, zero-point energy. A member may never have been made. Each ion has the lowest form that any start reached. Other isomers weren't searched for, and may lie lower. The check that follows covers only the members that are marked as within it. On 16 measured thresholds of dissociative ionisation (of halomethanes, three hydrides and three carbonyls), ωB97M-V is off by a mean of 0.25 eV (2.1%), which passes the limit of 3% that was set beforehand, as do its trends."], "members": [{"member": "e⁻ + BHFCl → BHCl⁺ + F + 2 e⁻", "ωB97M-V": 14.7, "PBE0-D3(BJ)": 14.75, "r²SCAN-D4": 14.82, "B2GP-PLYP-D3(BJ)": 14.69, "CCSD(T)": 14.75}, {"member": "e⁻ + AlHFCl → AlHCl⁺ + F + 2 e⁻", "ωB97M-V": 14.06, "PBE0-D3(BJ)": 13.99, "r²SCAN-D4": 14.17, "B2GP-PLYP-D3(BJ)": 14.09, "CCSD(T)": 14.2}, {"member": "e⁻ + GaHFCl → GaHCl⁺ + F + 2 e⁻", "ωB97M-V": 12.91, "PBE0-D3(BJ)": 12.84, "r²SCAN-D4": 13.04, "B2GP-PLYP-D3(BJ)": 12.94, "CCSD(T)": 13.05}, {"member": "e⁻ + InHFCl → InHCl⁺ + F + 2 e⁻", "ωB97M-V": 12.16, "PBE0-D3(BJ)": 12.03, "r²SCAN-D4": 12.23, "B2GP-PLYP-D3(BJ)": 12.12, "CCSD(T)": 12.23}, {"member": "e⁻ + CHFCl → CHCl⁺ + F + 2 e⁻", "ωB97M-V": 13.95, "PBE0-D3(BJ)": 14.04, "r²SCAN-D4": 14.07, "B2GP-PLYP-D3(BJ)": 13.87, "CCSD(T)": 13.91}, {"member": "e⁻ + SiHFCl → SiHCl⁺ + F + 2 e⁻", "ωB97M-V": 14.11, "PBE0-D3(BJ)": 14.14, "r²SCAN-D4": 14.28, "B2GP-PLYP-D3(BJ)": 14.16, "CCSD(T)": 14.27}, {"member": "e⁻ + GeHFCl → GeHCl⁺ + F + 2 e⁻", "ωB97M-V": 13.12, "PBE0-D3(BJ)": 13.08, "r²SCAN-D4": 13.26, "B2GP-PLYP-D3(BJ)": 13.14, "CCSD(T)": 13.24}], "agreement": {"margin": 0.05, "all methods": {"on_each_member's_sign": {"agree": 7, "disagree": 0}, "on_each_pair's_order": {"agree": 19, "disagree": 0, "too_close_to_tell": 2}}, "PBE0-D3(BJ) against ωB97M-V": {"on_each_member's_sign": {"agree": 7, "disagree": 0}, "on_each_pair's_order": {"agree": 19, "disagree": 0, "too_close_to_tell": 2}, "mean_difference": -0.02, "mean_absolute_difference_as_percent_of_the_mean_size": 0.5, "mean_absolute_difference_in_changes_between_members_as_percent_of_their_mean_size": 9.1}, "r²SCAN-D4 against ωB97M-V": {"on_each_member's_sign": {"agree": 7, "disagree": 0}, "on_each_pair's_order": {"agree": 20, "disagree": 0, "too_close_to_tell": 1}, "mean_difference": 0.123, "mean_absolute_difference_as_percent_of_the_mean_size": 0.9, "mean_absolute_difference_in_changes_between_members_as_percent_of_their_mean_size": 3.4}, "B2GP-PLYP-D3(BJ) against ωB97M-V": {"on_each_member's_sign": {"agree": 7, "disagree": 0}, "on_each_pair's_order": {"agree": 20, "disagree": 0, "too_close_to_tell": 1}, "mean_difference": 0.0, "mean_absolute_difference_as_percent_of_the_mean_size": 0.3, "mean_absolute_difference_in_changes_between_members_as_percent_of_their_mean_size": 5.2}, "CCSD(T) against ωB97M-V": {"on_each_member's_sign": {"agree": 7, "disagree": 0}, "on_each_pair's_order": {"agree": 20, "disagree": 0, "too_close_to_tell": 1}, "mean_difference": 0.0914, "mean_absolute_difference_as_percent_of_the_mean_size": 0.8, "mean_absolute_difference_in_changes_between_members_as_percent_of_their_mean_size": 7.8}}}, {"quantity": "the threshold at 0 K of dissociative attachment, with the electron on what remains, in eV", "methods_and_checks": ["A threshold is the least energy that an electron has to bring for the parts at rest, with no barrier or resonance calculated, and a negative one means that the step gives out energy. Single points in PySCF, in a triple-zeta basis with diffuse functions (quadruple zeta for CCSD(T)), on ωB97X-D3(BJ) structures, with a shared spin–orbit shift and, unless the value is vertical, zero-point energy. A member may never have been made. Each ion has the lowest form that any start reached. Other isomers weren't searched for, and may lie lower. Thresholds of attachment aren't checked against measurements."], "members": [{"member": "e⁻ + BHFCl → BHCl⁻ + F", "ωB97M-V": 6.54, "PBE0-D3(BJ)": 6.53, "r²SCAN-D4": 6.62, "B2GP-PLYP-D3(BJ)": 6.63, "CCSD(T)": 6.49}, {"member": "e⁻ + AlHFCl → AlHCl⁻ + F", "ωB97M-V": 5.1, "PBE0-D3(BJ)": 4.96, "r²SCAN-D4": 5.19, "B2GP-PLYP-D3(BJ)": 5.21, "CCSD(T)": 5.16}, {"member": "e⁻ + GaHFCl → GaHCl⁻ + F", "ωB97M-V": 3.42, "PBE0-D3(BJ)": 3.39, "r²SCAN-D4": 3.53, "B2GP-PLYP-D3(BJ)": 3.55, "CCSD(T)": 3.54}, {"member": "e⁻ + InHFCl → InHCl⁻ + F", "ωB97M-V": 2.61, "PBE0-D3(BJ)": 2.51, "r²SCAN-D4": 2.65, "B2GP-PLYP-D3(BJ)": 2.56, "CCSD(T)": 2.61}, {"member": "e⁻ + CHFCl → CHCl⁻ + F", "ωB97M-V": 3.63, "PBE0-D3(BJ)": 3.71, "r²SCAN-D4": 3.69, "B2GP-PLYP-D3(BJ)": 3.62, "CCSD(T)": 3.55}, {"member": "e⁻ + SiHFCl → SiHCl⁻ + F", "ωB97M-V": 3.93, "PBE0-D3(BJ)": 3.85, "r²SCAN-D4": 4.02, "B2GP-PLYP-D3(BJ)": 4.03, "CCSD(T)": 3.97}, {"member": "e⁻ + GeHFCl → GeHCl⁻ + F", "ωB97M-V": 2.51, "PBE0-D3(BJ)": 2.46, "r²SCAN-D4": 2.59, "B2GP-PLYP-D3(BJ)": 2.57, "CCSD(T)": 2.53}], "agreement": {"margin": 0.05, "all methods": {"on_each_member's_sign": {"agree": 7, "disagree": 0}, "on_each_pair's_order": {"agree": 19, "disagree": 0, "too_close_to_tell": 2}}, "PBE0-D3(BJ) against ωB97M-V": {"on_each_member's_sign": {"agree": 7, "disagree": 0}, "on_each_pair's_order": {"agree": 20, "disagree": 0, "too_close_to_tell": 1}, "mean_difference": -0.0471, "mean_absolute_difference_as_percent_of_the_mean_size": 1.8, "mean_absolute_difference_in_changes_between_members_as_percent_of_their_mean_size": 5.1}, "r²SCAN-D4 against ωB97M-V": {"on_each_member's_sign": {"agree": 7, "disagree": 0}, "on_each_pair's_order": {"agree": 21, "disagree": 0}, "mean_difference": 0.0786, "mean_absolute_difference_as_percent_of_the_mean_size": 2.0, "mean_absolute_difference_in_changes_between_members_as_percent_of_their_mean_size": 1.6}, "B2GP-PLYP-D3(BJ) against ωB97M-V": {"on_each_member's_sign": {"agree": 7, "disagree": 0}, "on_each_pair's_order": {"agree": 20, "disagree": 0, "too_close_to_tell": 1}, "mean_difference": 0.0614, "mean_absolute_difference_as_percent_of_the_mean_size": 2.0, "mean_absolute_difference_in_changes_between_members_as_percent_of_their_mean_size": 4.7}, "CCSD(T) against ωB97M-V": {"on_each_member's_sign": {"agree": 7, "disagree": 0}, "on_each_pair's_order": {"agree": 20, "disagree": 0, "too_close_to_tell": 1}, "mean_difference": 0.0157, "mean_absolute_difference_as_percent_of_the_mean_size": 1.3, "mean_absolute_difference_in_changes_between_members_as_percent_of_their_mean_size": 4.9}}}]}